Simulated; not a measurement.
{"material": "Nb₃Au on Ge(110)", "family": "metallic compounds on silicon and germanium", "design": {"semiconductor": "Ge", "face": "(110)", "contact": "Nb3Au"}, "name": "Nb₃Au on Ge(110)", "semiconductor": "Ge", "semiconductor_face": "(110)", "contact": "Nb3Au", "contact_structure": "relaxed from COD 1510254", "contact_space_group": "Pm-3n", "spin": "none, so any magnetic order is left out", "terminating_element": null, "segregated_element": null, "method": "Periodic cells of alternating semiconductor and contact, each with two interfaces and its own orientation of the contact, which takes the strain. The learned potential PET-MAD chose each cell's endings and arrangement. Our DFT code then relaxed all but the semiconductor's middle in r²SCAN (PAW, 480 eV). A barrier joins r²SCAN's Fermi level to the bulk's HSE06 band edges through the electrostatic potential in that middle, with spin–orbit coupling in the valence edge. It and the interface energy are means of the cell's two interfaces. The interface energy is against the bulk semiconductor and the strained contact, whose strain energy is the learned potential's, at the chemical potentials given, which are in the middle of any range that is left free, and against the pure element for any added atoms. That with no reservoir has each cell at the potentials that favour it least, of those that the two crystals allow. A relaxation has settled once its forces are under 0.12 eV/Å and the next step promises under 0.03 eV, or once they are under 0.35 eV/Å and two steps have gained under 0.03 eV.", "check_against_measurements": {"summary": "This method failed its comparison with measurements on such contacts. Against published barriers of 12 compound contacts on Si and Ge, half of them sputtered nitrides and most with one reading, it was 0.30 eV off (root mean square). The difference between two contacts was 0.36 eV off, which is worse than the 0.26 eV of predicting none, and had the right sign in only 7 of 18 pairs that differ by 0.2 eV or more. Three of the nitrides, including the worst miss, had an amorphous layer at the interface, which the calculation lacks, but it fails without them too. SiGe and interface energies are unchecked. So these values are this method's, and aren't known to be a real contact's.", "properties": {}}, "known_limit": "In the comparison with measurements, six of the seven contacts on Ge whose electron barriers were calculated under 0.35 eV measure 0.49 to 0.60 eV. So a low calculated electron barrier on Ge, or a high one for holes, is probably not a real contact's.", "notes": ["every interface is clean and at 0 K; the search lets the outer 3 to 4 Å of each crystal mix, which for a reactive metal can take up most or all of the contact, as that may be only 11 Å thick", "the search is short and can miss the lowest arrangement, and the barriers have no image lowering or band bending", "the k-mesh is shifted to leave out the zone's centre, so states at a band's very edge aren't sampled; a negative barrier means that the Fermi level lies in the band, and its size is rough", "VASP supplied the band edges' small steps from the k-mesh to the true extrema, and the spin–orbit shift"], "caution": "Some of these results are doubtful; see the notes after them.", "electron_barrier_eV": 0.56, "hole_barrier_eV": 0.09, "hse06_band_gap_eV": 0.65, "interface_energy_J_per_m2": 0.46, "interface_energy_with_no_reservoir_J_per_m2": 0.61, "values_are": "means over the cells", "cells_without_a_result": 0, "barrier_standard_error_eV": 0.14, "barrier_standard_error_is": "from the 0.14 eV by which such a contact's cells usually scatter", "chemical_potentials_against_the_elements_eV": {"Ge": 0.0, "Nb": -0.09, "Au": -0.26}, "cells": [{"contact_face": "(110)", "contact_strains_percent": [-5.8, -5.8], "area_angstrom2": 68.3, "formula": "Au12Ge79Nb50", "electron_barrier_eV": 0.56, "hole_barrier_eV": 0.09, "interface_energy_J_per_m2": 0.46, "rough_electron_barriers_at_the_semiconductors_upper_and_lower_faces_from_the_field_in_its_middle_eV": [0.51, 0.62], "k_mesh": [4, 4, 1], "largest_force_eV_per_angstrom": 0.269, "relaxation_settled": true, "thickest_mixed_layer_angstrom": 3.4, "contact_atoms": 62, "contact_atoms_over_3.6_angstrom_from_the_semiconductors": 32, "structure_from_the_learned_potential": {"lattice_angstrom": [[4.013, 5.676, 0.0], [-8.027, 5.676, 0.0], [-4.192, 0.664, 41.208]], "species": ["Au", "Au", "Au", "Au", "Nb", "Nb", "Nb", "Nb", "Ge", "Nb", "Nb", "Nb", "Nb", "Nb", "Nb", "Nb", "Ge", "Ge", "Ge", "Ge", "Ge", "Nb", "Ge", "Ge", "Ge", "Ge", "Ge", "Ge", "Ge", "Ge", "Ge", "Ge", "Ge", "Ge", "Ge", "Ge", "Ge", "Ge", "Ge", "Ge", "Ge", "Ge", "Ge", "Ge", "Ge", "Ge", "Ge", "Ge", "Ge", "Ge", "Ge", "Ge", "Ge", "Ge", "Ge", "Ge", "Ge", "Ge", "Ge", "Ge", "Ge", "Ge", "Ge", "Ge", "Ge", "Ge", "Ge", "Ge", "Ge", "Ge", "Ge", "Ge", "Ge", "Ge", "Ge", "Ge", "Ge", "Ge", "Ge", "Ge", "Ge", "Ge", "Ge", "Ge", "Ge", "Ge", "Ge", "Ge", "Ge", "Ge", "Nb", "Ge", "Nb", "Ge", "Ge", "Ge", "Ge", "Nb", "Nb", "Nb", "Nb", "Nb", "Nb", "Nb", "Nb", "Nb", "Nb", "Nb", "Nb", "Au", "Au", "Au", "Au", "Nb", "Nb", "Nb", "Nb", "Nb", "Nb", "Nb", "Nb", "Nb", "Nb", "Nb", "Nb", "Au", "Au", "Au", "Au", "Nb", "Nb", "Nb", "Nb", "Nb", "Nb", "Nb", "Nb", "Nb", "Nb", "Nb", "Nb"], "cartesian_positions_angstrom": [[-1.821, 8.447, -17.41], [-1.855, 3.971, -17.355], [2.159, 5.49, -17.246], [-5.774, 6.884, -17.173], [-0.336, 1.919, -16.309], [-3.348, 10.397, -16.258], [0.623, 7.651, -16.179], [-4.294, 4.779, -16.172], [-1.879, 6.271, -15.958], [0.157, 4.794, -15.394], [2.228, 3.273, -15.338], [-3.848, 7.163, -14.481], [-1.424, 8.742, -14.442], [2.622, 6.036, -14.331], [-2.307, 3.847, -14.279], [-6.284, 6.146, -14.214], [0.07, 2.5, -13.781], [-3.743, 9.663, -13.719], [0.464, 7.173, -13.498], [-4.303, 4.937, -12.822], [-1.819, 6.492, -12.696], [0.387, 4.723, -12.52], [-5.765, 8.125, -12.357], [2.958, 4.9, -11.873], [-1.635, 3.031, -11.824], [-4.026, 5.462, -10.224], [-2.017, 6.903, -10.145], [-5.938, 7.0, -10.09], [0.077, 5.625, -10.069], [-0.032, 0.108, -9.858], [-2.029, 1.552, -9.851], [-2.027, 8.433, -8.125], [-6.01, 8.467, -8.072], [-4.071, 4.249, -8.062], [0.063, 4.287, -8.025], [-4.006, 9.883, -7.994], [-1.997, 2.967, -7.913], [-2.007, 7.095, -6.02], [-6.02, 7.095, -6.02], [2.007, 7.095, -6.02], [-4.013, 5.676, -6.02], [-8.027, 5.676, -6.02], [0.0, 5.676, -6.02], [-4.013, 4.257, -4.013], [-4.013, 9.932, -4.013], [0.0, 4.257, -4.013], [-2.007, 8.514, -4.013], [-6.02, 8.514, -4.013], [-2.007, 2.838, -4.013], [-2.007, 7.095, -2.007], [-6.02, 7.095, -2.007], [2.007, 7.095, -2.007], [-4.013, 5.676, -2.007], [-8.027, 5.676, -2.007], [0.0, 5.676, -2.007], [-4.013, 4.257, 0.0], [-4.013, 9.932, 0.0], [0.0, 4.257, 0.0], [-2.007, 8.514, 0.0], [-6.02, 8.514, 0.0], [-2.007, 2.838, 0.0], [-2.007, 7.095, 2.007], [-6.02, 7.095, 2.007], [2.007, 7.095, 2.007], [-4.013, 5.676, 2.007], [-8.027, 5.676, 2.007], [0.0, 5.676, 2.007], [-4.013, 4.257, 4.013], [-4.013, 9.932, 4.013], [0.0, 4.257, 4.013], [-2.007, 8.514, 4.013], [-6.02, 8.514, 4.013], [-2.007, 2.838, 4.013], [-2.007, 7.095, 6.02], [-6.02, 7.095, 6.02], [2.007, 7.095, 6.02], [-4.013, 5.676, 6.02], [-8.027, 5.676, 6.02], [0.0, 5.676, 6.02], [-0.021, 4.254, 8.011], [-2.034, 2.83, 8.075], [2.015, 2.903, 7.999], [-4.049, 4.272, 8.111], [-1.991, 8.439, 8.076], [-3.964, 9.906, 7.981], [0.156, 0.197, 9.802], [0.155, 5.673, 10.013], [-1.935, 1.619, 10.233], [-4.184, 5.613, 10.25], [-5.944, 7.428, 10.175], [-2.534, 9.489, 11.277], [-1.902, 7.086, 10.195], [2.556, 4.336, 11.336], [-4.062, 3.158, 12.27], [-4.054, 7.75, 12.48], [-0.034, 4.615, 12.313], [0.126, 0.4, 12.545], [-2.522, 5.547, 12.55], [-1.628, 2.418, 12.838], [-5.383, 5.389, 13.068], [1.49, 2.616, 13.09], [-1.95, 8.281, 14.183], [-0.064, 6.785, 14.173], [1.957, 5.414, 14.094], [-3.975, 9.726, 14.266], [-3.43, 4.071, 14.819], [-4.467, 6.883, 15.018], [-0.553, 3.983, 14.933], [0.514, 1.18, 15.08], [-2.028, 6.12, 16.124], [-2.012, 1.882, 15.996], [-5.93, 4.764, 16.067], [1.988, 3.306, 16.039], [-0.446, 8.323, 17.062], [3.549, 5.467, 17.102], [0.481, 5.385, 17.064], [-3.52, 8.268, 17.105], [-2.019, 4.002, 18.007], [-6.0, 6.874, 18.014], [-0.01, 2.599, 18.022], [-3.998, 5.442, 18.101], [-1.501, 6.852, 18.938], [2.486, 3.996, 18.93], [1.52, 6.879, 18.915], [-2.47, 9.724, 18.934], [-0.006, 4.741, 19.988], [-4.008, 7.577, 20.003], [-4.007, 3.29, 20.028], [0.014, 0.474, 19.974], [-2.476, 5.475, 21.046], [1.517, 2.626, 21.021], [-1.519, 2.574, 21.046], [-5.531, 5.408, 21.057], [0.031, 6.875, 22.064], [-4.005, 9.704, 21.937], [2.014, 5.446, 21.911], [-2.014, 8.256, 21.973], [-3.508, 3.986, 22.938], [0.464, 1.157, 22.856], [-0.515, 4.067, 22.897], [-4.51, 6.886, 22.896]]}, "structure_relaxed_in_r2scan": {"lattice_angstrom": [[4.013, 5.676, 0.0], [-8.027, 5.676, 0.0], [-4.172, 0.667, 41.192]], "species": ["Au", "Au", "Au", "Au", "Nb", "Nb", "Nb", "Nb", "Ge", "Nb", "Nb", "Nb", "Nb", "Nb", "Nb", "Nb", "Ge", "Ge", "Ge", "Ge", "Ge", "Nb", "Ge", "Ge", "Ge", "Ge", "Ge", "Ge", "Ge", "Ge", "Ge", "Ge", "Ge", "Ge", "Ge", "Ge", "Ge", "Ge", "Ge", "Ge", "Ge", "Ge", "Ge", "Ge", "Ge", "Ge", "Ge", "Ge", "Ge", "Ge", "Ge", "Ge", "Ge", "Ge", "Ge", "Ge", "Ge", "Ge", "Ge", "Ge", "Ge", "Ge", "Ge", "Ge", "Ge", "Ge", "Ge", "Ge", "Ge", "Ge", "Ge", "Ge", "Ge", "Ge", "Ge", "Ge", "Ge", "Ge", "Ge", "Ge", "Ge", "Ge", "Ge", "Ge", "Ge", "Ge", "Ge", "Ge", "Ge", "Ge", "Nb", "Ge", "Nb", "Ge", "Ge", "Ge", "Ge", "Nb", "Nb", "Nb", "Nb", "Nb", "Nb", "Nb", "Nb", "Nb", "Nb", "Nb", "Nb", "Au", "Au", "Au", "Au", "Nb", "Nb", "Nb", "Nb", "Nb", "Nb", "Nb", "Nb", "Nb", "Nb", "Nb", "Nb", "Au", "Au", "Au", "Au", "Nb", "Nb", "Nb", "Nb", "Nb", "Nb", "Nb", "Nb", "Nb", "Nb", "Nb", "Nb"], "cartesian_positions_angstrom": [[-1.821, 8.432, -17.486], [-1.815, 4.02, -17.334], [2.165, 5.487, -17.179], [-5.762, 6.855, -17.102], [-0.318, 1.947, -16.242], [-3.356, 10.328, -16.192], [0.607, 7.665, -16.218], [-4.271, 4.759, -16.263], [-1.901, 6.324, -15.953], [0.127, 4.861, -15.328], [2.213, 3.245, -15.297], [-3.865, 7.049, -14.439], [-1.423, 8.738, -14.453], [2.651, 6.033, -14.296], [-2.329, 3.987, -14.156], [-6.382, 6.09, -14.18], [0.036, 2.525, -13.698], [-3.764, 9.55, -13.633], [0.519, 7.236, -13.504], [-4.373, 4.889, -12.67], [-1.774, 6.541, -12.689], [0.396, 4.756, -12.504], [-5.707, 8.02, -12.33], [2.926, 4.833, -11.813], [-1.655, 3.192, -11.721], [-4.035, 5.472, -10.163], [-1.993, 6.86, -10.137], [-5.936, 7.022, -10.035], [0.11, 5.624, -10.023], [-0.038, 0.129, -9.857], [-2.028, 1.586, -9.855], [-2.037, 8.433, -8.131], [-6.005, 8.496, -8.039], [-4.074, 4.221, -8.031], [0.069, 4.289, -7.997], [-4.002, 9.907, -7.993], [-1.987, 2.966, -7.901], [-2.007, 7.095, -6.02], [-6.02, 7.095, -6.02], [2.007, 7.095, -6.02], [-4.013, 5.676, -6.02], [-8.027, 5.676, -6.02], [0.0, 5.676, -6.02], [-4.013, 4.257, -4.013], [-4.013, 9.932, -4.013], [0.0, 4.257, -4.013], [-2.007, 8.514, -4.013], [-6.02, 8.514, -4.013], [-2.007, 2.838, -4.013], [-2.007, 7.095, -2.007], [-6.02, 7.095, -2.007], [2.007, 7.095, -2.007], [-4.013, 5.676, -2.007], [-8.027, 5.676, -2.007], [0.0, 5.676, -2.007], [-4.013, 4.257, 0.0], [-4.013, 9.932, 0.0], [0.0, 4.257, 0.0], [-2.007, 8.514, 0.0], [-6.02, 8.514, 0.0], [-2.007, 2.838, 0.0], [-2.007, 7.095, 2.007], [-6.02, 7.095, 2.007], [2.007, 7.095, 2.007], [-4.013, 5.676, 2.007], [-8.027, 5.676, 2.007], [0.0, 5.676, 2.007], [-4.013, 4.257, 4.013], [-4.013, 9.932, 4.013], [0.0, 4.257, 4.013], [-2.007, 8.514, 4.013], [-6.02, 8.514, 4.013], [-2.007, 2.838, 4.013], [-2.007, 7.095, 6.02], [-6.02, 7.095, 6.02], [2.007, 7.095, 6.02], [-4.013, 5.676, 6.02], [-8.027, 5.676, 6.02], [0.0, 5.676, 6.02], [-0.041, 4.252, 8.012], [-2.043, 2.809, 8.082], [1.993, 2.889, 7.985], [-4.051, 4.261, 8.123], [-1.999, 8.444, 8.052], [-3.983, 9.892, 7.955], [0.155, 0.159, 9.792], [0.13, 5.723, 9.988], [-1.892, 1.596, 10.261], [-4.222, 5.601, 10.275], [-5.958, 7.41, 10.158], [-2.547, 9.484, 11.276], [-1.951, 7.083, 10.184], [2.55, 4.277, 11.358], [-4.021, 3.176, 12.22], [-4.049, 7.756, 12.462], [-0.039, 4.589, 12.266], [0.159, 0.4, 12.515], [-2.474, 5.585, 12.546], [-1.603, 2.418, 12.839], [-5.329, 5.404, 13.078], [1.49, 2.603, 13.087], [-1.942, 8.271, 14.151], [-0.069, 6.77, 14.156], [1.987, 5.438, 14.003], [-3.916, 9.748, 14.231], [-3.407, 4.078, 14.803], [-4.41, 6.891, 15.039], [-0.544, 4.03, 14.944], [0.532, 1.168, 15.069], [-1.974, 6.168, 16.18], [-2.006, 1.884, 15.957], [-5.898, 4.743, 16.033], [2.017, 3.344, 15.938], [-0.42, 8.338, 17.083], [3.566, 5.495, 17.075], [0.528, 5.371, 17.045], [-3.545, 8.289, 17.093], [-2.031, 3.966, 18.028], [-5.977, 6.888, 17.941], [0.021, 2.653, 17.976], [-3.968, 5.456, 18.097], [-1.495, 6.865, 19.008], [2.491, 4.017, 18.905], [1.518, 6.931, 18.91], [-2.411, 9.732, 18.917], [-0.012, 4.763, 19.978], [-4.001, 7.612, 19.981], [-3.989, 3.315, 20.083], [0.032, 0.488, 19.89], [-2.479, 5.491, 21.047], [1.533, 2.633, 20.911], [-1.48, 2.548, 21.046], [-5.535, 5.448, 21.014], [0.04, 6.884, 22.089], [-3.942, 9.77, 21.851], [2.035, 5.469, 21.853], [-2.032, 8.234, 22.024], [-3.468, 3.944, 22.975], [0.468, 1.182, 22.796], [-0.524, 4.115, 22.888], [-4.451, 6.884, 22.863]]}}], "notes_on_the_results": {"notes": ["in its cell the two crystals have mixed, so the interface isn't abrupt: the barrier there is that of the mixed layer found, and not of the contact's own crystal and face, and the interface energy includes the heat of that reaction, as far as this thin cell and short search let it go", "the search could add or remove atoms at the chemical potentials given, as if from a reservoir, and the interface energy includes what that gained; had the two crystals been their only source, with pure elements left over, the same cells would give 0.61 J/m², or less if those elements reacted in turn"]}, "run_times": ["structure search with the learned potential PET-MAD (141 atoms): 761 s on 16 vCPUs (AMD EPYC).", "r²SCAN relaxation in our DFT code (141 atoms): 412 s on 16 vCPUs (AMD EPYC).", "r²SCAN single point in our DFT code (141 atoms): 945 s on 60 vCPUs (AMD EPYC)."]}